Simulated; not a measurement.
{"formula": "ZrS2", "space_group": "R-3m", "property": "refractive index and optical absorption", "method": {"name": "r²SCAN+rVV10 by independent particles, moved to HSE06's gap, without excitons, local fields, phonons or spin–orbit coupling", "program": "dft", "known_error": "In our tests on 54 crystals with direct gaps over 1.2 eV, it missed the refractive index measured below the gap by 3% on average, while Abbe numbers were about a quarter too high, and absorption near the edge was often only half the measured."}, "notes": ["Local fields would lower the index and the absorption most for light polarised perpendicular to its layers. In our tests on four layered semiconductors, that index less the one within the layers was 0.2 to 0.6 too high, so a large birefringence may be half the real one, and a small one many times too small or of the wrong sign.", "The onsets share the error of HSE06's gap. In our tests on 150 semiconductors to which it gave 1 to 4 eV, HSE06 missed the measured gap by 0.3 eV on average, and was up to about 1 eV too narrow in ionic ones.", "The remaining notes are on the crystal's structure and ground state.", "The gap in r²SCAN+rVV10 is typically 20 to 30% too narrow, by our tests."], "values": {"refractive_index_at_long_wavelengths": 2.82, "electronic_permittivity": 7.96, "refractive_index_at_589_nm": 3.27, "refractive_index_at_589_nm_by_polarisation": {"across c": 3.45, "along c": 2.87}, "birefringence_at_long_wavelengths": 0.402, "birefringence_at_589_nm": 0.579, "abbe_number": null, "onset_of_direct_absorption_at_1_per_μm_eV": 2.54, "onset_above_band_gap_eV": 0.91, "onset_of_direct_absorption_at_10_per_μm_eV": 2.61, "direct_absorption_at_589_nm_per_μm": 0, "efficiency_of_an_ideal_solar_cell_0.5_μm_thick_by_direct_absorption_percent": 7.2}, "measured": ["Measured on ZrS2 (CdI2 type, P-3m1): electronic permittivity 9.23 (in the basal plane, 298 K, infrared reflectance).", "Measured on ZrS2 (P-3m1): electronic permittivity 9.23 (in the basal plane, infrared reflectivity).", "Measured on ZrS2 (P-3m1): refractive index 1.74 (at 589 nm, least principal value).", "Measured on ZrS2 (P-3m1): refractive index 3.14 (in the basal plane).", "Measured on ZrS2 (P-3m1): refractive index 1.74 (along c).", "Measured on ZrS2 (P-3m1): refractive index 3.14 (at 589 nm, middle principal value)."], "structure": {"cell": {"a": 3.676, "c": 35.553}, "sites": [["Zr", "6c", 0, 0, 0.0824], ["S", "6c", 0, 0, 0.2104], ["S", "6c", 0, 0, 0.3752]], "relaxed_in": "r²SCAN+rVV10", "starting_structure": "a calculated one from the Alexandria database"}, "ground_state": {"method": "r²SCAN+rVV10", "program": "dft", "energy_above_hull_meV_per_atom": 0, "magnetic_order": "none"}, "notes_on_the_results": {"notes": ["Every transition is moved up by 0.59 eV, which makes the least direct gap 2.43 eV, as in HSE06. The band gap in HSE06 is 1.63 eV, and without phonons nothing is absorbed between the two.", "The transition across r²SCAN+rVV10's least direct gap, at Γ, is weak: its Kane energy 2|p|²/m is 0.20 eV, as a mean over polarisations (0.30 across c and 0.00 along c). That is summed over the 4 transitions within about 0.03 eV of the lowest. The first transition at that point whose mean Kane energy is 1 eV or more lies 0.14 eV higher.", "The polarisations' onsets lie close together: their spread, from where one reaches 1 per μm to where all do, is 0.01 eV.", "Up to 9 eV, the mean ε₂, smoothed, has peaks of 16 at 3.3 eV and 10 at 6.3 eV.", "The mean index rises by 0.8837 from 656 to 486 nm, for an Abbe number of 2.6, which doesn't count, since the crystal absorbs at or near those wavelengths.", "Sunlight (AM1.5G) offers 24.6 mA/cm² above the band gap of 1.63 eV, of which a film 500 nm thick on a mirror, with no reflection at its front, absorbs 6.1 by direct transitions. With only the radiative loss of a perfect absorber with that gap, a film's efficiency would be 7.2%. With so indirect a gap a real film also absorbs with a phonon's help, as silicon does, and could be far more efficient."]}, "run_times": {"this_property": ["HSE06 single point with band energies, 2 runs (6 atoms, 121 k-points): 11 s (bands at 4 k-points) and 14 s (bands at 1 k-point) on 16 vCPUs (AMD EPYC).", "r²SCAN+rVV10 single point with independent-particle optics, 2 runs (6 atoms, 128 k-points): 8 s (1 k-point for the optics, 21 empty bands) and 2.1 min (37 empty bands) on 4 vCPUs (AMD EPYC).", "Together these used 16 vCPU-minutes."]}}